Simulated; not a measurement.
{"formula": "Y6Ge2SiSe3", "space_group": "C2/m", "property": "electric field gradients and quadrupole couplings", "method": {"name": "r²SCAN+rVV10", "program": "dft", "known_error": "In our tests on 74 crystals, 83 quadrupole couplings of various elements lay typically 10% from the measured ones, and within 25% four times in five, though small ones can be far off."}, "caution": "Some of these results are doubtful; see the notes after them.", "structure": {"cell": {"a": 18.01, "b": 4.105, "c": 8.272, "beta": 103.84}, "sites": [["Y", "4i", 0.1632, 0, 0.0903], ["Y", "4i", 0.1697, 0, 0.5757], ["Y", "4i", 0.4971, 0, 0.7583], ["Ge", "4i", 0.3334, 0, 0.6669], ["Si", "2a", 0, 0, 0], ["Se", "2c", 0, 0, 0.5], ["Se", "4i", 0.3332, 0, 0.1667]], "relaxed_in": "r²SCAN+rVV10", "starting_structure": "a calculated one from the Alexandria database"}, "values": {"sites": null}, "ground_state": {"method": "r²SCAN+rVV10", "program": "dft", "energy_above_hull_meV_per_atom": 24, "magnetic_order": "none"}, "notes_on_the_results": {"notes": ["The gradients are for atoms at rest. Vzz is the tensor's principal value of largest size, in 10²¹ V/m², and η its asymmetry. C_Q is the size of eQVzz/h, for ⁷³Ge, which has spin 9/2 and Q = −196 mb (Stone, IAEA, INDC(NDS)-0833, 2021). A site's number counts its element's sites in the structure's order. None is given as a value, since a gradient at Ge didn't settle.", "The gradient at Ge didn't settle, since its Vzz of about −0.30 changes by 0.16 on a coarser mesh of k-points.", "Vzz at other sites: Y1 +0.67, Y2 +0.63, Y3 +0.69, Si +0.18, Se1 −2.55, Se2 −2.55. Vzz at Si is unsure, since it changes much with the k-points.", "At another element's site that isn't called unsure, a coarser mesh of k-points may change the gradient by up to a quarter, or by 0.04 × 10²¹ V/m² where it is small."]}, "run_times": {"this_property": ["r²SCAN+rVV10 single point with electric field gradients, 2 runs (12 atoms): 15 s (288 k-points) and 32 s (756 k-points) on 16 vCPUs (AMD EPYC)."]}}